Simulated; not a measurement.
{"formula": "SrCuScSe2S", "space_group": "Cmcm", "property": "point defect", "of": {"defect": "Co on Sc's site"}, "method": {"name": "DD-RSH-CAM supercell at one k-point, with the atoms held where r²SCAN left them after a search in PBEsol, and corrected for its size", "program": "VASP 6.6.1, with our DFT code for the band gap and the permittivities, and pydefect 0.10.1 for the correction", "known_error": "Only four levels of V to Ni in semiconductors were checked, which were 0.5 eV from measured ones on average and up to 1.2."}, "notes": ["Charges from +2 to −2 were calculated, in a supercell of 60 atoms whose images lie 9.9 Å apart. There, at one mean-value k-point, away from Γ, VASP relaxed 28 defect structures with PBEsol, and then, with r²SCAN, the best at each charge that the defect held. A relaxation stops, often at its first step in the second functional, once it is predicted to gain under 4 meV more in the first or 8 meV in the second, and that gain is counted. One that runs out of steps may have up to 50 meV left. The size correction (after Kumagai and Oba) uses a static permittivity of 14 to 21 by axis.", "Where Co has a partly filled d or f shell, its levels are less sure, since its structures and spins come from semilocal functionals, and a hybrid too can misplace such a shell.", "An electron that might trap itself beside it wasn't sought. Only the nearest neighbours are listed, so longer bonds may be left out.", "The remaining notes are on the crystal's structure and ground state.", "r²SCAN puts Cu's and Ag's filled d levels too high, so such a compound's gap is typically 0.6 to 1.1 eV too narrow, and can close."], "caution": "Some of these results are doubtful; see the notes after them.", "values": {"host_band_gap_eV": 2.02, "stable_charges": [0, -1], "further_charges_may_be_stable": true, "transition_levels": [{"charges": "0/-1", "above_valence_band_eV": null, "below_conduction_band_eV": null}]}, "structure": {"cell": {"a": 3.935, "b": 13.292, "c": 9.914}, "sites": [["Sr", "4c", 0, 0.2606, 0.25], ["Cu", "4c", 0, 0.5253, 0.25], ["Sc", "4a", 0, 0, 0], ["Se", "8f", 0, 0.3635, 0.5564], ["S", "4c", 0, 0.9319, 0.25]], "relaxed_in": "r²SCAN", "starting_structure": "a calculated one from the Open Quantum Materials Database"}, "ground_state": {"method": "r²SCAN", "program": "our DFT code", "energy_above_hull_meV_per_atom": 0, "magnetic_order": "none"}, "notes_on_the_results": {"notes": ["VASP then ran DD-RSH-CAM on three of the defect's structures and on the perfect cell, with the atoms held. Those are the states that were stable in r²SCAN or might become so, with any other spin that lay lowest in PBEsol but that neither of the two could hold, and the hybrid hasn't tested any other charge. The valence-band top is the perfect cell's highest level, moved by r²SCAN's step from its k-point to the true top, and the gap of 2.0 eV is DD-RSH-CAM's by our DFT code. DD-RSH-CAM's share of exact exchange falls from 100% at short range to 13% at long range, which is the inverse of the crystal's electronic permittivity, and is half way between at 0.4 Å. In our tests DD-RSH-CAM gives Cu₂O its measured gap, but makes those of CuCl, CuBr and CuI 0.5 to 0.8 eV too wide.", "As the Fermi level rises through the gap, the defect's charge goes from 0 to −1. (0/−1) isn't settled: at a charge of 0, a further hole may well be held like the one before it, but this method can't show by how much. It isn't known whether the defect can turn positive.", "Counting from the valence-band top, the study from r²SCAN's energies, in HSE06's gap of 1.6 eV, has (0/−1) at 0.08 eV. That puts (0/−1) 1.54 eV below HSE06's conduction-band bottom.", "At a charge of −1, with three unpaired electrons and 96% of the atoms' spin on one Co, it has 2 S at 2.63 Å, 4 Se at 2.71 Å and 4 Cu at 3.20 Å, where Sc had 2 S at 2.64 Å, 4 Se at 2.73 Å and 4 Cu at 3.18 Å.", "These further numbers aren't settled. By DD-RSH-CAM's own states, at 0, −1 and −2, (0/−1) lies 2.39 eV inside the valence band. A level so far inside a band says little of the defect, since one of its two states is then far from the lowest at its charge."]}, "run_times": {"this_property": ["Our DFT code, r²SCAN DFPT permittivity and Born charges with their ground state (12 atoms, 96 k-points, further k-points of its own for the field's response): 36 s on 16 vCPUs (AMD EPYC).", "Our DFT code, RPA@r²SCAN dielectric matrix at one q-point with its ground state (12 atoms, 3 k-points, 1,082 empty bands, 150 eV screening cutoff): 28 s on 16 vCPUs (Intel Xeon).", "Our DFT code, DD-RSH-CAM single point (12 atoms, 81 k-points): 5.1 min on 16 vCPUs (Intel Xeon).", "Our DFT code, DD-RSH-CAM's screened stand-in single point with band energies (12 atoms, 81 k-points, bands at 1 k-point): 2.9 min on 16 vCPUs (Intel Xeon).", "Our DFT code, r²SCAN single point (12 atoms, 48 k-points): 14 s on 4 vCPUs (Intel Xeon).", "Our DFT code, HSE06 single point with band energies (12 atoms, 81 k-points, bands at 1 k-point): 94 s on 16 vCPUs (AMD EPYC).", "Our DFT code, r²SCAN single point with band energies (12 atoms, 96 k-points, bands at 4 k-points): 33 s on 4 vCPUs (Intel Xeon).", "Our DFT code, r²SCAN DFPT Γ-point phonons, permittivity and Born charges with their ground state (12 atoms, 96 k-points, further k-points of its own for the field's response): 53 s on 16 vCPUs (AMD EPYC).", "pydefect, finite-size charge corrections, 31 runs: 1 to 3 s each on 4 vCPUs (AMD EPYC), summing to 80 s.", "Its runs, timed or not, include those on the perfect crystal, and the semilocal search for the defect's structures."]}}